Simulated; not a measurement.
{"formula": "Mg4RhPt2", "space_group": "R-3m", "property": "relaxed structure and formation energy", "method": {"name": "r²SCAN", "program": "our DFT code", "known_error": "On alloys and other crystals with few anions or none in our tests, it missed measured formation enthalpies by 0.05 eV per atom and volumes by 1.5% on average. Its competing phases and elements may have used any of our builds. Put on one zero, their energies agreed within 0.13 meV per atom in nine of ten, but about one magnetic run in fifty ended in another state."}, "notes": ["A learned potential took the relaxation's first steps, and DFT finished it. No distortion of lower symmetry was looked for, except any that an order of spins or orbitals brings, so the crystal may be unstable against one.", "The values with spin–orbit coupling rest on a further run, with no atom moved. All the others leave it out. In our tests on six compounds, our DFT code and VASP differed by 0.01 eV per atom on average in the coupling's effect on the formation energy.", "The hull is built from a list of measured and predicted phases of these elements, in the same method. Most of those were relaxed by a learned potential and then loosely by DFT, which in a few left the potential's cell as it was.", "In our tests the cohesive energies of 22 transition metals missed by 0.4 eV per atom on average, and a compound carries its elements' errors in proportion.", "The states at the Fermi level are averaged over about 0.1 eV.", "A label such as Mg1 counts that element's sites, in the structure's order.", "The formation energy is relative to hcp Mg, fcc Rh and fcc Pt.", "Our list of phases has no other structure of this formula, so none was compared."], "structure": {"cell": {"a": 4.443, "c": 21.088}, "sites": [["Mg", "6c", 0, 0, 0.1276], ["Mg", "6c", 0, 0, 0.3809], ["Rh", "3a", 0, 0, 0], ["Pt", "6c", 0, 0, 0.2542]], "relaxed_in": "r²SCAN", "before_relaxation": {"source": "a calculated one from the Alexandria database", "space_group": "R-3m", "cell": {"a": 4.474, "c": 21.321}, "sites": [["Mg", "6c", 0, 0, 0.1277], ["Mg", "6c", 0, 0, 0.3806], ["Rh", "3a", 0, 0, 0], ["Pt", "6c", 0, 0, 0.2538]]}}, "values": {"formation_energy_eV_per_atom": -0.684, "energy_above_hull_meV_per_atom": 53, "cohesive_energy_eV_per_atom": 4.06, "band_gap_eV": 0.0, "states_at_fermi_level_per_eV_per_atom": 0.28, "unenhanced_sommerfeld_coefficient_mJ_per_K2_per_mol_of_atoms": 0.66, "density_g_per_cm3": 8.16, "volume_Å3_per_atom": 17.17, "magnetic_order": "none", "formation_energy_with_spin_orbit_eV_per_atom": -0.658, "band_gap_with_spin_orbit_eV": 0.0, "states_at_fermi_level_with_spin_orbit_per_eV_per_atom": 0.3, "dimensions_of_bonding": 3, "is_polar": false, "nearest_neighbours_Å": {"Mg–Pt": 2.65, "Mg–Rh": 2.69}, "neighbours": {"Mg1": "4 Pt (1 at 2.67 and 3 at 2.76 Å), 1 Rh at 2.69 Å and 6 Mg (3 at 3.05 and 3 at 3.07 Å)", "Mg2": "4 Pt (3 at 2.65 and 1 at 2.67 Å), 3 Rh at 2.75 Å and 3 Mg at 3.07 Å", "Rh": "8 Mg (2 at 2.69 and 6 at 2.75 Å) and 6 Pt at 3.06 Å", "Pt": "8 Mg (3 at 2.65, 2 at 2.67 and 3 at 2.76 Å) and 3 Rh at 3.06 Å"}, "lowest_mixture_of_other_formulas": [{"formula": "Mg2RhPt", "space_group": "Fm-3m", "share_of_atoms": 0.571, "formation_energy_eV_per_atom": -0.736, "structure_is_from": "the Materials Project"}, {"formula": "Mg2Pt", "space_group": "I4/mcm", "share_of_atoms": 0.429, "formation_energy_eV_per_atom": -0.739, "structure_is_from": "the Materials Project"}], "energy_above_that_mixture_meV_per_atom": 53}, "notes_on_the_results": {"notes": ["No lower state came from starting with parallel or opposed spins."]}, "run_times": {"relaxation_and_ground_state": ["The learned potential PET-MAD, first guess at the structure, which DFT may not use (7 atoms): 12 s on 4 vCPUs (AMD EPYC).", "Our DFT code, r²SCAN single point, 7 runs: from 8 s (7 atoms, 256 k-points, light settings) to 15 s (7 atoms, 864 k-points) on 4 vCPUs (AMD EPYC), summing to 81 s.", "Our DFT code, r²SCAN single point, 2 runs (14 atoms, 128 k-points, spin-polarised, light settings): 11 s each on 16 vCPUs (AMD EPYC).", "Our DFT code, r²SCAN relaxation (7 atoms, 338 k-points, 5 steps): 14 s on 4 vCPUs (AMD EPYC).", "Our DFT code, r²SCAN single point with band energies (7 atoms, 392 k-points, bands at 213 k-points): 19 s on 4 vCPUs (AMD EPYC).", "Our DFT code, r²SCAN single point with density of states (7 atoms, 196 k-points, 1,568-point k-mesh for the density of states): 13 s on 4 vCPUs (AMD EPYC).", "Our DFT code, r²SCAN+SOC single point with density of states (7 atoms, 196 k-points, 1,568-point k-mesh for the density of states): 15 s on 16 vCPUs (AMD EPYC).", "Together these used 19 vCPU-minutes."]}}